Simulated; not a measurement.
{"formula": "MoIn4", "space_group": "Im-3m", "property": "relaxed structure and formation energy", "method": {"name": "r²SCAN", "program": "dft", "known_error": "On alloys and other crystals with few anions or none in our tests, it missed measured formation enthalpies by 0.05 eV per atom and volumes by 1.5% on average. Its competing phases and elements may have used any of our builds. Put on one zero, their energies agreed within 0.13 meV per atom in nine of ten, but about one magnetic run in fifty ended in another state."}, "notes": ["A learned potential took the relaxation's first steps, and DFT finished it. No distortion of lower symmetry was looked for, except any that an order of spins or orbitals brings, so the crystal may be unstable against one.", "The hull is built from a list of measured and predicted phases of these elements, in the same method. Most of those were relaxed by a learned potential and then loosely by DFT, which in a few left the potential's cell as it was.", "In our tests the cohesive energies of 22 transition metals missed by 0.4 eV per atom on average, and a compound carries its elements' errors in proportion.", "The states at the Fermi level are averaged over about 0.1 eV.", "The formation energy is relative to bcc Mo and tetragonal In."], "values": {"formation_energy_eV_per_atom": -0.059, "energy_above_hull_meV_per_atom": 0, "cohesive_energy_eV_per_atom": 3.1, "band_gap_eV": 0.0, "states_at_fermi_level_per_eV_per_atom": 0.07, "unenhanced_sommerfeld_coefficient_mJ_per_K2_per_mol_of_atoms": 0.16, "density_g_per_cm3": 7.18, "volume_Å3_per_atom": 25.7, "magnetic_order": "none", "dimensions_of_bonding": 3, "is_polar": false, "nearest_neighbours_Å": {"Mo–In": 2.75}, "neighbours": {"Mo": "8 In at 2.75 Å [cube]", "In": "2 Mo at 2.75 Å (180° apart) and 6 In at 3.18 Å"}, "lowest_mixture_of_other_formulas": null, "energy_above_that_mixture_meV_per_atom": null}, "structure": {"cell": {"a": 6.358}, "sites": [["Mo", "2a", 0, 0, 0], ["In", "8c", 0.25, 0.25, 0.25]], "relaxed_in": "r²SCAN", "before_relaxation": {"source": "a calculated one from the Alexandria database", "space_group": "Im-3m", "cell": {"a": 6.4}, "sites": [["Mo", "2a", 0, 0, 0], ["In", "8c", 0.25, 0.25, 0.25]]}}, "notes_on_the_results": {"notes": ["Learned potentials relaxed some other structures of this formula and put them higher, and DFT didn't calculate them. The nearest is in space group Cm, and is estimated to lie about 140 meV per atom higher.", "The relaxed crystal is itself among the listed phases, one from Alexandria.", "No moments survive from a start with parallel spins.", "It has no gap, as the valence and conduction bands overlap, by at least 0.35 eV."]}, "run_times": {"relaxation_and_ground_state": ["The learned potential PET-MAD, first guess at the structure, which DFT may not use (5 atoms): 14 s on 4 vCPUs (Intel Xeon).", "r²SCAN single point, 4 runs (5 atoms): from 4 s (7×7×7 k-mesh, light settings) to 6 s (7×7×7 k-mesh, spin-polarised, light settings) on 4 vCPUs (AMD EPYC), summing to 22 s.", "r²SCAN relaxation (5 atoms, 7×7×7 k-mesh, 5 steps): 9 s on 4 vCPUs (AMD EPYC).", "r²SCAN single point with band energies, 3 runs (5 atoms, 7×7×7 k-mesh): from 4 s (bands at 9 k-points) to 10 s (bands at 233 k-points) on 4 vCPUs (AMD EPYC), summing to 21 s.", "Together these used 4.4 vCPU-minutes."]}}